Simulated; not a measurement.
{"fragment": "AlBrCl2", "formula": "AlBrCl2", "face": "Al₃Ti(110)", "about": "Part of a network of reactions for the thermal atomic layer deposition of Al3Ti on itself. The slab was cut from the crystal at rev-vdW-DF2's lattice (a = 3.833, c = 8.610 Å), and is 8.1 Å thick, with its lowest 57% of atoms held and Al outermost. In rev-vdW-DF2 it had the lowest surface energy of 23 endings of 9 low-index faces that aren't polar, each in its smallest cell, at chemical potentials midway between those of the film's equilibria with its two neighbouring solids. In rev-vdW-DF2's tests of this slab with Cl, CO and an adatom, a finer k-mesh than the energies' moved an energy of adsorption by up to 0.03 eV (1.9%), a wider cell (where the site was the same) by 0.007 eV (0.5%), and more held layers by 0.07 eV (4.5%), where the percentages are of those energies' mean size.", "method": "Plane-wave PAW DFT. rev-vdW-DF2 made the structures and vibrations, from starts that learned potentials proposed, and r²SCAN+rVV10, optB88-vdW and RPBE are single points on those structures. optB88-vdW is close kin to rev-vdW-DF2, so their agreement shows little, and RPBE has no dispersion, so it binds large fragments too weakly. A star marks what is adsorbed. Each fragment is alone in its cell on a clean face, where a film that grows is crowded and rough. Energies are electronic, with no zero-point energy unless they say so. The slab is Al66Ti18, with its lowest 48 atoms held, in a cell of 1.40 nm² by 25 Å, with a dipole correction. Its k-mesh is 2×2 shifted for structures and 3×3 shifted for energies, which are extrapolated from a Gaussian smearing of 0.2 eV. Each energy had a search for lower electronic states. rev-vdW-DF2's also tested for a magnet, and the other methods have spin only where it found one. Free molecules and solids were relaxed in rev-vdW-DF2 too, in cells and meshes of their own, and each method has one cutoff for them and the slab. Atoms count as bonded within 1.22 times the sum of their covalent radii plus 0.1 Å, and hollows of different stacking aren't told apart. Wavenumbers are with the slab held still, so by the reduced mass the stretch of a bond to one of its atoms is too low, by up to about half where that atom is much the lighter.", "search": "The learned potential PET-MAD relaxed 112 starts, which were made by docking it at random sites. It then tried 64 changes to the lowest. Another learned potential relaxed 144 more starts. DFT relaxed 5 of the proposed structures.", "known_errors": ["Against 9 binding energies of H, O and small molecules on Ru, Rh and Ir, derived from measurements, the mean absolute error was 0.33 eV (29% of the mean size) in rev-vdW-DF2, 0.49 (43%) in r²SCAN+rVV10, 0.33 (29%) in optB88-vdW and 0.29 (25%) in RPBE. In rev-vdW-DF2, all of them were too strong. RPBE's error is mostly that of NH₃ and two alkanes, which it binds too weakly or not at all. In rev-vdW-DF2, 7 differences between them of over 0.2 eV (0.61 on average) were 25% off, and 100% had the right sign. So rev-vdW-DF2 missed our pass mark (0.2 eV and 25%, with differences under 50% off and 85% right in sign). Trends between faces are barely tested. No measured case had a halogen, a precursor or a large ligand, or was on Mo or a compound.", "In all 26 whole reactions that were checked against tabulated enthalpies (of metal halides, carbonyls and RuO₄), all four methods put the way from the gaseous precursor to the film too far uphill, by a mean 1.6 to 1.9 eV a molecule (47% to 57% of the mean size). Their spread doesn't show this error, and how it's shared among the steps is unknown.", "A random 75 early fragments were searched again, about three times as hard and from another seed. In rev-vdW-DF2 that found a state over 0.1 eV lower (3% of a mean formation energy) in 6 of them, by at most 0.8 eV. The larger ones among them had had about 50 to 65 starts on PET-MAD, where later ones have 112."], "first_starts_that_became_something_else_on_PET-MAD": {"AlBrCl* + Cl*": 8, "AlCl2* + Br*": 5}, "adsorption_energy_eV": {"reaction": "AlBrCl2(g) → AlBrCl2*", "rev-vdW-DF2": -2.12, "r²SCAN+rVV10": -2.19, "optB88-vdW": -2.1, "RPBE": -1.23, "range": "0.96 eV, 50% of their mean size (0.09 eV without RPBE)", "signs": "agree"}, "formation_energy_eV": {"reaction": "Al(solid) + HBr(g) + 2 HCl(g) → AlBrCl2* + 1.5 H2(g)", "rev-vdW-DF2": -5.11, "r²SCAN+rVV10": -5.31, "optB88-vdW": -5.37, "RPBE": -4.13, "range": "1.24 eV, 25% of their mean size (0.26 eV without RPBE)", "signs": "agree"}, "desorption": {"about": "Whole, by detailed balance with an ideal gas, assuming that every collision sticks with no barrier, on 15 sites a nm². It may react sooner. The adsorbate's atoms vibrate harmonically on a rigid slab, with imaginary modes and those under 50 cm⁻¹ raised to that, which understates the entropy of what is loosely bound.", "°C": [200, 300, 400], "rev-vdW-DF2_zero_point_change_on_adsorbing_eV": 0.0, "free_energy_of_adsorption_at_10_Pa_eV": {"rev-vdW-DF2": [-0.8, -0.54, -0.28], "r²SCAN+rVV10": [-0.87, -0.61, -0.35], "optB88-vdW": [-0.78, -0.52, -0.26], "RPBE": [0.08, 0.35, 0.6]}, "log10_rate_constant_per_s": {"rev-vdW-DF2": [-4.7, -1.0, 1.6], "r²SCAN+rVV10": [-5.5, -1.6, 1.1], "optB88-vdW": [-4.5, -0.8, 1.8], "RPBE": [4.7, 6.8, 8.2], "range": [10.2, 8.4, 7.1], "range_without_RPBE": [1.0, 0.8, 0.7]}}, "in_rev-vdW-DF2": {"bonded": "Al to 4 Al and 1 Ti; Cl to 1 Al (×2)", "bonds_to_the_slab_Å": {"Al1–Ti(s)": [2.73], "Al1–Al(s)": [2.92, 2.93, 2.97, 2.97], "Cl3–Al(s)": [2.37], "Cl4–Al(s)": [2.37]}, "own_bonds_Å": {"Al1–Br2": 2.34, "Al1–Cl3": 2.37, "Al1–Cl4": 2.37}, "bader_charge_e": -1.22, "bader_charges_e": {"Al1": 1.27, "Br2": -0.77, "Cl3": -0.87, "Cl4": -0.87}, "work_function_eV": {"clean": 4.3, "with_it": 4.86}, "d_band_centre_of_the_bonded_atoms_when_clean_eV": 1.23, "largest_move_of_a_slab_atom_Å": 0.12, "wavenumbers_cm-1": "21 45 56 70 112 133 158 179 181 301 304 355", "poses_and_their_eV_above_it_on_the_structures_mesh": [["Al to 4 Al and 1 Ti; Cl to 1 Al (×2)", 0.0], ["Al to 4 Al and 1 Ti; Br to 1 Al; Cl to 1 Al", 0.01]], "structure_Å": "Al1 0.00 0.00 1.47; Br2 1.86 0.00 2.90; Cl3 -1.29 -1.74 2.44; Cl4 -1.29 1.74 2.44; Ti(s) -0.01 0.00 -1.25; Al(s) 1.38 2.14 -0.06; Al(s) -1.41 -2.17 0.11; Al(s) -1.41 2.17 0.11; Al(s) 1.37 -2.14 -0.06"}, "run_times": ["a search for a fragment's poses with the learned potential PET-MAD (88 atoms): 432 s on 16 vCPUs (Intel Xeon).", "relaxations with a learned potential, and not DFT (88 atoms): 19 s on one shared H100.", "rev-vdW-DF2 relaxation of a slab, 6 runs (84 to 88 atoms): 22 to 320 s each on 16 vCPUs (AMD EPYC, Intel Xeon).", "rev-vdW-DF2 single point on a slab, with a search for lower electronic states, 4 runs (84 to 88 atoms): 16 to 228 s each on 16 vCPUs (AMD EPYC).", "r²SCAN+rVV10 single point on a slab, with a search for lower electronic states, 2 runs (84 to 88 atoms): 87 to 363 s each on 16 vCPUs (AMD EPYC, Intel Xeon).", "optB88-vdW single point on a slab, with a search for lower electronic states, 2 runs (84 to 88 atoms): 23 to 27 s each on 16 vCPUs (AMD EPYC).", "RPBE single point on a slab, with a search for lower electronic states, 2 runs (84 to 88 atoms): 21 to 28 s each on 16 vCPUs (AMD EPYC).", "rev-vdW-DF2 force constants of an adsorbate by finite differences in the DFT code (88 atoms): 779 s on 16 vCPUs (Intel Xeon)."]}